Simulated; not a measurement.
{"formula": "ZrOTe", "space_group": "P4/nmm", "property": "point defect", "of": {"defect": "interstitial O"}, "method": {"name": "HSE06 supercell at one k-point, with the atoms held where r²SCAN+rVV10 left them after a search in PBEsol, and corrected for its size", "program": "VASP 6.6.1, with our DFT code for the band gap and the permittivities, and pydefect 0.10.1 for the correction"}, "notes": ["Charges from 0 to −2 were calculated, in a supercell of 48 atoms whose images lie 10.3 Å apart. There, at one mean-value k-point, away from Γ, VASP relaxed nine defect structures with PBEsol, and then, with r²SCAN+rVV10, the best at each charge that the defect held. A relaxation stops, often at its first step in the second functional, once it is predicted to gain under 4 meV more in the first or 8 meV in the second, and that gain is counted. One that runs out of steps may have up to 50 meV left. The size correction (after Kumagai and Oba) uses a static permittivity of 11 to 24 by axis.", "Only its likeliest places were calculated, so a lower one may have been missed. Only the nearest neighbours are listed, so longer bonds may be left out.", "The remaining notes are on the crystal's structure and ground state.", "With spin–orbit coupling a gap in r²SCAN+rVV10 is usually too narrow, so it needn't be nearer the real one than the gap without."], "caution": "The crystal's structure or ground state is in some doubt; see the notes after the results.", "values": {"host_band_gap_eV": 1.29, "stable_charges": [0], "further_charges_may_be_stable": true, "transition_levels": []}, "structure": {"origin_choice": 2, "cell": {"a": 3.646, "c": 8.987}, "sites": [["Zr", "2c", 0.25, 0.25, 0.1334], ["O", "2a", 0.75, 0.25, 0], ["Te", "2c", 0.25, 0.25, 0.6818]], "relaxed_in": "r²SCAN+rVV10", "starting_structure": "a calculated one from the Alexandria database"}, "ground_state": {"method": "r²SCAN+rVV10", "program": "our DFT code", "energy_above_hull_meV_per_atom": 21, "magnetic_order": "none"}, "notes_on_the_results": {"notes": ["VASP then ran HSE06 on one of the defect's structures and on the perfect cell, with the atoms held. Those are the states that were stable in r²SCAN or might become so, and the hybrid hasn't tested any other charge. The valence-band top is the perfect cell's highest level, moved by r²SCAN's step from its k-point to the true top, and the gap of 1.3 eV is HSE06's by our DFT code. These values leave out spin–orbit coupling, which narrows the ground state's gap by 0.23 eV.", "The defect is neutral at every Fermi level, with no level found in the gap. No positive state was found to be stable in the gap. No negative state was found to be stable in the gap.", "Counting from the valence-band top, the study from r²SCAN+rVV10's energies, in the same gap, has no level in the gap.", "At a charge of 0, it has 2 Zr at 2.10 Å, 1 Te at 2.20 Å and 1 O at 2.52 Å, and one Te atom has moved 1.0 Å away from it.", "No run was made at a positive charge, since the search stops where PBEsol shows no level of the defect's own for more holes, so such a state isn't ruled out.", "The remaining notes are on the crystal's structure and ground state.", "At its size, the gap in r²SCAN+rVV10 is typically 20 to 40% too narrow, by our tests, and can be under half the real one."], "on_the_method": {"known_error": "This sort of defect wasn't checked systematically, but donors' levels deeper than 0.1 eV were 0.3 eV from measured ones on average, and anion vacancies' 0.5 eV."}}, "run_times": {"this_property": ["Our DFT code, r²SCAN single point, 2 runs (6 atoms): 6 s (100 k-points) and 6 s (294 k-points) on 4 vCPUs (AMD EPYC).", "Our DFT code, r²SCAN single point with band energies, 2 runs (6 atoms, 196 k-points): 7 s (bands at 17 k-points) and 11 s (bands at 123 k-points) on 4 vCPUs (AMD EPYC).", "Our DFT code, HSE06 single point with band energies (6 atoms, 128 k-points, bands at 2 k-points): 37 s on 16 vCPUs (Intel Xeon).", "Our DFT code, r²SCAN single point with band energies (6 atoms, 144 k-points, bands at 4 k-points): 7 s on 4 vCPUs (Intel Xeon).", "Our DFT code, r²SCAN DFPT Γ-point phonons, permittivity and Born charges with their ground state (6 atoms, 196 k-points, 1,176-point k-mesh for the density and further k-points of its own for the field's response): 56 s on 16 vCPUs (Intel Xeon).", "pydefect, finite-size charge corrections, 5 runs: 2 s each on 4 vCPUs, summing to 10 s.", "Its runs, timed or not, include those on the perfect crystal, and the semilocal search for the defect's structures."]}}